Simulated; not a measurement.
{"formula": "Sn4SbTeSe2", "space_group": "P2/m", "property": "Bader charges", "method": {"name": "r²SCAN+rVV10, with Bader's analysis of the density", "program": "our DFT code", "known_error": "In our tests on over 100 crystals, our DFT code's and VASP's mean charges of an element differed by 0.01 e in the median, and by about 0.3 e at most, in perchlorates, where our DFT code's match a calculation with all the electrons."}, "notes": ["Sites are numbered by element in the order of the structure's list, and are given only where an element's atoms differ by 0.05 e or more.", "A Bader charge is not an oxidation state: in a salt it's usually smaller, and in an alloy it also counts how the atoms share the space.", "Our own script averages the atoms' charges, and gives any maximum of the density on a bond between two like atoms of a non-metal or metalloid to those atoms.", "Electrons between the atoms, as in an electride, count as an atom's unless the density has a maximum there.", "The values leave out spin–orbit coupling."], "values": {"mean_charges_e": {"Sn": 0.73, "Sb": -0.56, "Te": -0.67, "Se": -0.85}, "charges_of_unlike_sites_e": {"Se1": -0.88, "Se2": -0.82}, "mean_basin_volumes_Å3": {"Sn": 24.3, "Sb": 33.3, "Te": 35.3, "Se": 29.6}}, "structure": {"cell": {"a": 7.404, "b": 4.307, "c": 7.491, "beta": 109.57}, "sites": [["Sn", "2m", 0.2626, 0, 0.7595], ["Sn", "2n", 0.2561, 0.5, 0.2458], ["Sb", "1a", 0, 0, 0], ["Te", "1f", 0, 0.5, 0.5], ["Se", "1e", 0.5, 0.5, 0], ["Se", "1g", 0.5, 0, 0.5]], "relaxed_in": "r²SCAN+rVV10", "starting_structure": "a calculated one from the Alexandria database"}, "ground_state": {"method": "r²SCAN+rVV10", "program": "our DFT code", "energy_above_hull_meV_per_atom": 62, "magnetic_order": "none"}, "run_times": {"this_property": ["Our DFT code, r²SCAN+rVV10 single point with Bader charges (8 atoms, 384 k-points): 19 s on 16 vCPUs (AMD EPYC)."]}}